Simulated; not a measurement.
{"formula": "SnSe2", "space_group": "P-3m1", "property": "relaxed structure and ground state", "method": {"name": "PBE0", "program": "dft", "in_general": "The crystal is relaxed with density functional theory in a plane-wave PAW code, using PBE0, a hybrid functional with a quarter of exact exchange, with spin. DFT starts from a learned potential's guess (PET-MAD or PET-OMat) where that lies near the starting structure, and from the starting structure too where the guess goes far. A few collinear magnetic orders are tried wherever a moment survives, and the relaxation keeps the starting symmetry unless such an order lowers it. All this is at 0 K, for perfectly ordered crystals, without zero-point energy, spin–orbit coupling, a Hubbard U or long-range dispersion forces. Here r²SCAN relaxes each crystal first and searches its magnetic orders. PBE0 then relaxes it again on a coarser k-mesh, and its energy is corrected to the usual mesh by the change that r²SCAN shows between the two. In HSE06, where we tested it, that leaves an error of about 2 meV per atom in an insulator, and up to 20 in a metal. Where both functionals give a crystal no moments and a gap of over 0.15 eV, and r²SCAN shows that the coarser mesh displaces its structure, that is corrected in the same way."}, "structure": {"cell": {"a": 3.823, "c": 6.958}, "sites": [["Sn", "1a", 0, 0, 0], ["Se", "2d", "1/3", "2/3", 0.2245]], "relaxed_in": "PBE0", "starting_structure": "a measured one from the Crystallography Open Database", "before_relaxation": {"space_group": "P-3m1", "cell": {"a": 3.811, "c": 6.136}, "sites": [["Sn", "1a", 0, 0, 0], ["Se", "2d", "1/3", "2/3", 0.249]]}}, "values": {"volume_Å3_per_atom": 29.35, "density_g_per_cm3": 5.22, "formation_energy_eV_per_atom": -0.396, "band_gap_eV": 2.1, "least_direct_gap_eV": 2.54, "magnetic_order": "none"}, "measured": ["Measured at an unlisted temperature: a = 3.811 Å and c = 6.136 Å (Liu and Chang, Journal of Alloys and Compounds, 1992; COD 1548807). The relaxed volume is 14.1% larger. In the measured cell, the relaxed fractional coordinates put every atom within 0.15 Å of its measured place."], "notes_on_the_results": {"notes": ["Relaxed SnSe₂: space group P-3m1, 3 atoms in the primitive cell, 29.35 Å³ per atom, 5.22 g/cm³", "Neighbours: Sn has 6 Se at 2.70 Å [SnSe₆ octahedron]. Se has 3 Sn at 2.70 Å. The shortest Sn–Sn distance is 3.82 Å.", "The strongest bonds, judged by their lengths, form layers, and the shortest contact between those is Se–Se at 4.42 Å.", "Formation energy: −0.396 eV per atom, from grey Sn (space group Fd-3m) and trigonal Se (space group P3_121).", "Magnetism: no moments.", "r²SCAN had relaxed the crystal to 27.79 Å³ per atom.", "Band gap (PBE0): 2.10 eV, indirect, from a point near k = (0.14, 0, 0.15) to L. The least direct gap is 2.54 eV, at a point near k = (0, 0.48, 0.33). On this structure r²SCAN's gap is 1.07 eV, and its least direct gap is 1.47 eV. Here k is in the reciprocal axes of the conventional cell."]}, "run_times": {"this_calculation": ["r²SCAN single point, 5 runs (3 atoms): from 3 s (75 k-points) to 4 s (576 k-points) on 4 vCPUs (AMD EPYC), summing to 18 s.", "r²SCAN relaxation, 4 runs (3 atoms): from 5 s (75 k-points, 6 steps) to 10 s (576 k-points, 8 steps) on 4 vCPUs (AMD EPYC), summing to 28 s.", "PBE0 relaxation, 2 runs (3 atoms, 75 k-points): 6 s (2 steps) and 52 s (9 steps) on 16 vCPUs.", "PBE0 single point (3 atoms, 75 k-points): 8 s on 16 vCPUs (AMD EPYC).", "r²SCAN single point with band energies, 3 runs (3 atoms, 144 k-points): from 3 s (bands at 52 k-points) to 5 s (bands at 111 k-points) on 4 vCPUs (AMD EPYC), summing to 11 s.", "PBE0 single point with band energies (3 atoms, 196 k-points, bands at 3 k-points): 24 s on 16 vCPUs (AMD EPYC).", "Together these used 28 vCPU-minutes."]}}